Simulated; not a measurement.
{"formula": "Na2Tl2CoF6", "space_group": "C2/m", "property": "effective masses", "method": {"name": "r²SCAN+U without spin–orbit coupling or phonons, as the bare bands' conductivity masses, averaged over each edge's carriers at 300 K", "program": "The DFT code and BoltzTraP2 26.3.1"}, "notes": ["A carrier's mass is the harmonic mean over directions.", "The distance to the next band is the least at one k-point, among the states within 0.1 eV of the edge.", "A density-of-states mass is that of one band with both spins which would hold as many carriers.", "Spin–orbit coupling on its heavy atoms can change the masses markedly.", "The moments are held in their order, which a real crystal may have lost at 300 K. Another order, even of nearly the same energy, can halve or double a heavy mass.", "These masses can depend strongly on the U, and with the same U two codes differed by a quarter in one of our tests. Real carriers in such a crystal may hop as small polarons, which are left out.", "Coordinates of k are in the reciprocal axes of the conventional cell.", "The remaining notes are on the crystal's structure and ground state.", "In our tests on five chlorides and bromides, the gap in r²SCAN with a U was up to 1.5 eV too narrow. We have tested no fluoride, whose gap may be several eV too narrow.", "With spin–orbit coupling a gap in r²SCAN+U is usually too narrow, so it needn't be nearer the real one than the gap without.", "r²SCAN+U can choose the wrong magnetic order, or give one to a crystal that really has none."], "caution": "Some of these results are doubtful; see the notes after them.", "structure": {"cell": {"a": 5.853, "b": 9.81, "c": 6.511, "beta": 107.15}, "sites": [["Na", "4g", 0, 0.3383, 0], ["Tl", "4h", 0, 0.1751, 0.5], ["Co", "2a", 0, 0, 0], ["F", "4i", 0.2325, 0, 0.812], ["F", "8j", 0.2083, 0.1531, 0.177]], "relaxed_in": "r²SCAN+U (U = 2.3 eV on Co)", "starting_structure": "a calculated one from the Alexandria database"}, "values": {"electron_mass_mₑ": 0.83, "electron_masses_by_direction_mₑ": {"at 4° from a": 0.6, "along b": 0.64, "at 4° from the normal to the ab plane": 2.6}, "electron_density_of_states_mass_mₑ": 1.2, "effective_density_of_conduction_states_at_300_K_per_cm3": 3.5e+19, "conduction_bottom_at": "near k = (0.26, 1, −0.18)", "distance_to_the_next_conduction_band_of_its_spin_eV": 1.38, "distance_to_the_conduction_bottom_of_the_other_spin_eV": 0.02, "hole_mass_mₑ": 3.8, "hole_masses_by_direction_mₑ": {"at 2° from the normal to the ab plane": 3.4, "at 2° from a": 3.8, "along b": 4.2}, "hole_density_of_states_mass_mₑ": 1.9, "effective_density_of_valence_states_at_300_K_per_cm3": 6.4e+19, "valence_top_at": "zone-boundary point k = (0, 0, 0.5)", "distance_to_the_next_valence_band_of_its_spin_eV": 0.08, "distance_to_the_valence_top_of_the_other_spin_eV": 0.4}, "ground_state": {"method": "r²SCAN+U", "program": "dft", "energy_above_hull_meV_per_atom": 51, "magnetic_order": "ferromagnetic", "kind_of_order_is_decided_in_this_method": false}, "notes_on_the_results": {"notes": ["The remaining notes are on the crystal's structure and ground state.", "The magnetic order is undecided, since the lowest states are too close to rank with confidence.", "The gap depends on the order: in r²SCAN+U and on the same k-points, another state, with opposed spins and no net moment, has a gap that is 0.09 eV wider."], "on_the_method": {"known_error": "We have no test on magnets or on bands as narrow as its holes', whose masses depend strongly on the functional and the U, and whose real carriers often hop as small polarons."}}, "run_times": {"this_property": ["r²SCAN+U single point with band energies, 6 runs (11 atoms, 240 k-points, spin-polarised): from 7 s (bands at 1 k-point) to 44 s (bands at 277 k-points) on 16 vCPUs, summing to 3.0 min.", "BoltzTraP2, band interpolation and Boltzmann transport (11 atoms, 5 bands, 568 irreducible k-points): 8 s on 4 vCPUs (AMD EPYC).", "Together these used 48 vCPU-minutes."]}}